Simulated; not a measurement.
{"formula": "SrCaSn2", "space_group": "Pmc2_1", "property": "relaxed structure and formation energy", "method": {"name": "r²SCAN", "program": "dft", "known_error": "On alloys and other crystals with few anions or none in our tests, it missed measured formation enthalpies by 0.05 eV per atom and volumes by 1.5% on average. Its competing phases and elements may have used any of our builds. Put on one zero, their energies agreed within 0.13 meV per atom in nine of ten, but about one magnetic run in fifty ended in another state."}, "notes": ["A learned potential took the relaxation's first steps, and DFT finished it. No distortion of lower symmetry was looked for, except any that an order of spins or orbitals brings, so the crystal may be unstable against one.", "The values with spin–orbit coupling rest on a further run, with no atom moved. All the others leave it out.", "The hull is built from a list of measured and predicted phases of these elements, in the same method. Most of those were relaxed by a learned potential and then loosely by DFT, which in a few left the potential's cell as it was.", "The states at the Fermi level are averaged over about 0.1 eV.", "A label such as Sn1 counts that element's sites, in the structure's order.", "The formation energy is relative to fcc Sr (ferromagnetic in r²SCAN, unlike the real metal; the moments lower that metal by about 8 meV per Sr atom), fcc Ca and grey Sn.", "Our list of phases has no other structure of this formula, so none was compared.", "r²SCAN puts grey tin, the reference for Sn, about 0.1 eV per atom too far below white tin, the metal (against the real difference in Mehl et al., arXiv:2010.07168). So a metal's formation energy can be about 0.1 eV too high for each Sn atom, as our fit to measured intermetallics also finds, with a wide scatter. That changes its energy above the hull only where elemental Sn is a competing phase."], "structure": {"cell": {"a": 4.449, "b": 6.368, "c": 9.236}, "sites": [["Sr", "2a", 0, 0.1281, 0], ["Ca", "2b", 0.5, 0.3716, 0.3599], ["Sn", "2a", 0, 0.3875, 0.6331], ["Sn", "2b", 0.5, 0.124, 0.726]], "relaxed_in": "r²SCAN", "before_relaxation": {"source": "a calculated one from the Alexandria database", "space_group": "Pmc2_1", "cell": {"a": 4.469, "b": 6.387, "c": 9.225}, "sites": [["Sr", "2a", 0, 0.1277, 0], ["Ca", "2b", 0.5, 0.3708, 0.3623], ["Sn", "2a", 0, 0.3918, 0.6364], ["Sn", "2b", 0.5, 0.1204, 0.7246]]}}, "values": {"formation_energy_eV_per_atom": -0.741, "energy_above_hull_meV_per_atom": 31, "cohesive_energy_eV_per_atom": 3.34, "band_gap_eV": 0.0, "states_at_fermi_level_per_eV_per_atom": 0.38, "unenhanced_sommerfeld_coefficient_mJ_per_K2_per_mol_of_atoms": 0.89, "density_g_per_cm3": 4.63, "volume_Å3_per_atom": 32.71, "magnetic_order": "none", "formation_energy_with_spin_orbit_eV_per_atom": -0.743, "band_gap_with_spin_orbit_eV": 0.0, "states_at_fermi_level_with_spin_orbit_per_eV_per_atom": 0.38, "dimensions_of_bonding": 3, "is_polar": true, "nearest_neighbours_Å": {"Sn–Sn": 2.92, "Sr–Sn": 3.32, "Ca–Sn": 3.37}, "neighbours": {"Sr": "7 Sn at 3.32 to 3.77 Å and 4 Ca (2 at 4.09 and 2 at 4.10 Å)", "Ca": "7 Sn at 3.37 to 3.73 Å and 4 Sr (2 at 4.09 and 2 at 4.10 Å)", "Sn1": "2 Sn at 2.92 Å (99° apart), 3 Sr (1 at 3.32, 1 at 3.51 and 1 at 3.77 Å) and 4 Ca (2 at 3.37 and 2 at 3.42 Å)", "Sn2": "2 Sn at 2.92 Å (99° apart), 4 Sr (2 at 3.37 and 2 at 3.45 Å) and 3 Ca (1 at 3.39, 1 at 3.44 and 1 at 3.73 Å)"}, "lowest_mixture_of_other_formulas": [{"formula": "CaSn", "space_group": "Cmcm", "share_of_atoms": 0.5, "formation_energy_eV_per_atom": -0.75, "structure_is_from": "the Materials Project"}, {"formula": "SrSn", "space_group": "Cmcm", "share_of_atoms": 0.5, "formation_energy_eV_per_atom": -0.795, "structure_is_from": "the Materials Project"}], "energy_above_that_mixture_meV_per_atom": 31}, "notes_on_the_results": {"notes": ["The relaxed crystal is itself among the listed phases, one from Alexandria.", "No moments survive from a start with parallel spins."]}, "run_times": {"relaxation_and_ground_state": ["The learned potential PET-MAD, first guess at the structure, which DFT may not use (8 atoms): 12 s on 4 vCPUs (AMD EPYC).", "r²SCAN single point, 4 runs (8 atoms): from 15 s (120 k-points, light settings) to 32 s (336 k-points) on 4 vCPUs (AMD EPYC), summing to 96 s.", "r²SCAN relaxation (8 atoms, 140 k-points, 6 steps): 16 s on 16 vCPUs (AMD EPYC).", "r²SCAN single point with band energies (8 atoms, 180 k-points, bands at 174 k-points): 10 s on 16 vCPUs (AMD EPYC).", "r²SCAN single point with density of states (8 atoms, 108 k-points, 864-point k-mesh for the density of states): 14 s on 16 vCPUs (AMD EPYC).", "r²SCAN+SOC single point with density of states (8 atoms, 108 k-points, 864-point k-mesh for the density of states): 42 s on 16 vCPUs (AMD EPYC).", "Together these used 29 vCPU-minutes."]}}